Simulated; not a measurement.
{"material": "amorphous Y₁O₁.₂₉N₀.₁₄ on monolayer WS₂", "family": "amorphous insulators on monolayer channels", "design": {"channel": "WS2", "host": "Y", "guest": "Y", "share": 0.4, "nitrogen": 0.1}, "what": "band alignment of amorphous Y₁O₁.₂₉N₀.₁₄ and monolayer WS₂, as the mean of 16 stacks", "method": "A stack is periodic, with one perfect trigonal prismatic sheet of 12 formula units between the two faces of a film of the insulator. The film was melted and quenched alone by the learned potential PET-MAD, with every mass set to 25 u, and four hydrogens on each face, which extra anions balance (two H₂O in an oxide). Restraints kept it within 21 Å, the anions apart, and each hydrogen on an anion near its face. That potential, with D3's dispersion, laid the sheet on the film and set the stack's height. Then r²SCAN+rVV10 relaxed its atoms for up to about eight steps at Γ, and r²SCAN at one other k-point lined up the sheet and the film's middle by the potentials at their atoms. The insulator's edges are medians over 6 cells of the glass alone, which PET-MAD quenched and r²SCAN relaxed. They are from PBE0 with 1/ε∞ of exact exchange, in one snapshot of PET-MAD's zero-point and 300 K vibrations. The sheet is cut from the 2H crystal, as r²SCAN+rVV10 relaxes that. Its edges are the free sheet's in HSE06, each moved as spin–orbit coupling moves r²SCAN's. The code is our DFT code, but for the crystal, the spin–orbit shifts and the glass's ε∞, which are VASP's. The optical permittivity is from r²SCAN in VASP.", "check_against_measurements": {"summary": "This method failed its check, against 20 barriers for holes by photoemission on MoS₂ and WS₂ of one or more layers. A change of insulator was 1.31 eV off (root mean square), where 0.5 was allowed and predicting no change gives 1.28. The values were 1.0 eV off, and the worst, one each of TiO₂ and ZnO, 2.5 eV. Three changes of channel on silica were 0.95 eV off, against 0.57. Six conduction edges by internal photoemission were from 0.4 eV too low to 1.4 eV too high. These figures are from before hydrogen was tethered to the anions in the melt. The channel's gap, which the barrier for electrons subtracts, is unchecked, as are the density, the permittivity and the bonds.", "properties": {}}, "caveats": ["The barriers rest on the dipoles of the film's faces, which the potential and the assumed amount of hydrogen set, and the standard errors leave that out. The potential feels no long-range field, and nothing keeps a film unpolarised. So a stack's barriers are for the film's middle, between faces whose own can differ by 2 eV. An insulator that is grown on a sheet may meet it quite differently, and its screening of the sheet's gap isn't included.", "A stack has a gap if r²SCAN gives it over 0.3 eV at its one k-point. The others are averaged in, and the mean is unsound if they are the majority.", "By our own rule, a cell is partly crystallised if its cations' strongest Bragg peak is over half a perfect crystal's. Glassy ones have 0.15 to 0.4 of it, and some lie between.", "The hybrid's gaps of these glasses can miss those of real films by about 2 eV either way. Silica's is 9.9 eV against a measured 8.9 (Afanas'ev and Stesmans, 2000).", "The quick quench leaves defects in some films, such as molecules of water, or silicon with under four anions."], "against_photoemission": "This very pair wasn't compared. In the check's Y₂O₃ on monolayer WS₂, the barrier for holes is 1.40 eV below one group's measured value. Nitrogen moves the valence edge, and this design may miss by another amount.", "percent_of_stacks_with_a_gap": 37.5, "channel_gap_ev": 2.09, "values": {"electron_barrier_ev": null, "hole_barrier_ev": null, "insulator_gap_ev": 4.305, "density_g_cm3": 4.941, "optical_permittivity": 4.064}, "standard_errors_of_sampling": {"electron_barrier_ev": 0.129, "hole_barrier_ev": 0.115, "insulator_gap_ev": 0.072, "density_g_cm3": 0.024, "optical_permittivity": 0.025}, "standard_deviation_between_stacks_ev": 0.429, "with_the_glass_edges_from": {"r2scan": {"electron_barrier_ev": null, "hole_barrier_ev": null}, "hse06": {"electron_barrier_ev": null, "hole_barrier_ev": null}, "dielectric_dependent_pbe0_at_rest": {"electron_barrier_ev": null, "hole_barrier_ev": null}}, "partly_crystallised_but_counted_with_the_rest": {"stacks": "7 of 16", "cells_of_the_glass": "0 of 6"}, "estimate_for_four_sheets": {"how": "No such stack was calculated. Four free sheets' edges are placed by the potentials at their outermost sheet's atoms, in the monolayer's line-up. They are from a 6×6 k-mesh, which can widen the gap by about 0.1 eV.", "electron_barrier_ev": null, "hole_barrier_ev": null, "channel_gap_ev": 1.674}, "definitions": "The barrier for holes is the channel's valence edge less the insulator's, and that for electrons is the insulator's conduction edge less the channel's. By our own rule, the glass's valence edge passes over one filled level for every 20 anions, which in oxides usually puts it 0.2 to 0.7 eV under the highest, and with nitrogen can put it further. Its conduction edge passes over up to as many empty levels that are spread over fewer than ten atoms.", "notes_on_the_results": {"why_null": "Most of this design's stacks have no gap, so charge can cross their interfaces and pin the line-up. The mean barriers are left null, as are those of each stack with no gap."}, "run_times": ["r²SCAN and HSE06 on the channel in our DFT code, 2 runs (3 to 12 atoms): 22 to 28 s each on 16 vCPUs (AMD EPYC, Intel Xeon).", "melt, quench and vibrations of the glass with PET-MAD, 6 runs (102 atoms): 1,821 to 2,378 s each on 4 vCPUs (AMD EPYC).", "r²SCAN relaxation of the glass in our DFT code, 6 runs (102 atoms): 200 to 579 s each on 16 vCPUs (AMD EPYC, Intel Xeon).", "levels of the glass in our DFT code, once with HSE06 and twice with dielectric-dependent PBE0, 6 runs (102 atoms): 327 to 630 s each on 16 vCPUs (AMD EPYC, Intel Xeon).", "melt and quench of the film with PET-MAD, 16 runs (121 atoms): 1,274 to 2,051 s each on 4 vCPUs (AMD EPYC, Intel Xeon).", "relaxation of the sheet on the film with PET-MAD and D3, 16 runs (157 atoms): 256 to 675 s each on 4 vCPUs (AMD EPYC, Intel Xeon).", "r²SCAN+rVV10 relaxation of the stack in our DFT code, 16 runs (157 atoms): 77 to 221 s each on 16 vCPUs (AMD EPYC, Intel Xeon)."]}